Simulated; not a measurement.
{"title": "Surface group's replacement, on hydroxylated α-Al₂O₃(0001), with 15.3 bridging OH per nm²: EtSH replaces a surface OH with SEt, releasing H₂O", "sort": "surface group's replacement", "process": "Steps of this sort occur in a surface's treatment before or during atomic layer deposition. These molecules and this surface are one of many combinations that were calculated for comparison, and need not be a working process.", "equation": "OH* + EtSH → SEt* + H₂O", "notation": "A star marks what is bound to the surface.", "surface": "hydroxylated α-Al₂O₃(0001), with 15.3 bridging OH per nm²", "molecules": ["EtSH, ethanethiol", "H₂O, water"], "series": [{"series": "on several surfaces: EtSH replaces a surface OH with SEt, releasing H₂O", "what_changes": "the surface", "here": "hydroxylated α-Al₂O₃(0001), with 15.3 bridging OH per nm²"}, {"series": "on hydroxylated α-Al₂O₃(0001), with 15.3 bridging OH per nm²: HY replaces a surface OH with Y, releasing H₂O", "what_changes": "the molecule HY", "here": "EtSH"}], "method": {"slab": "The slab was cut from the bulk crystal, with 4 Al–O₃–Al layers, of which the lowest is held. Each outer Al was replaced by three H. Its back is bare and relaxed. The cell has r²SCAN+rVV10's own lattice constants. For this record DFT relaxed all but the 35 held atoms of the slab's 154 (Al₄₉H₂₁O₈₄), in a periodic cell of 12.58 by 12.58 Å at 120° (1.37 nm²) that is 25 Å high.", "dft": "Plane-wave PAW DFT in our DFT code, with a cutoff of 540 eV (around which the plane waves fade out), the Γ point alone, Gaussian smearing of 0.01 eV and a dipole correction. Each gas is one molecule in a box, at the same cutoff. Structures were converged on r²SCAN+rVV10's own forces, to 0.03 eV/Å unless a doubt says otherwise, by our optimiser, in which a learned potential only chooses the next point. Each energy is then a single point with a search for lower electronic states, magnetic ones included. The values in HSE06-D3(BJ), rev-vdW-DF2, RPBE and ωB97M-V are such single points on r²SCAN+rVV10's structures, and not those methods' own minima or saddles. RPBE has no dispersion term, so can put a state that dispersion binds, as it does a large adsorbed molecule, far too high.", "search": "Paths were searched with the potential PET-MAD (PET-MAD-S 1.6, learned from r²SCAN without spin), with D3(BJ) added. From 8 choices of reacting atoms it relaxed 240 poses with the bonds half made, tried to climb from 48 of them to saddles, and drove the bonds from 30 other starts, and found 20 paths, repeats included. The choices were of these sorts: in place of an OH bonded to two Al, with the molecule's hydrogen going straight to the OH; in place of an OH bonded to two Al, with the molecule's proton passed on by an OH bonded to two Al. A second learned potential made 166 further searches for saddles and relaxed 200 poses of the adsorbed gas. The path that is given began as the second potential's proposal. 3 of the lowest paths were then tried in DFT. The record gives one that runs downhill from the gas if there is one, and otherwise the lowest, preferring those without side reactions. Each saddle has a negative curvature in DFT, and was followed down on both sides. A lower path, or another reaction altogether, may exist. Any barrier between the gas and the path's start wasn't searched for in DFT.", "zero_point_terms": "They are harmonic, from the vibrations of 16 atoms at and around the reacting bonds, with all the others held. Each is for r²SCAN+rVV10's own states, and needn't suit a method whose value is between others. None is given for a value whose free molecule isn't wholly among those atoms.", "warnings": "The optimiser's points go through the program's interface for dynamics, which can warn of a trajectory's energy whenever the search jumps to an unrelated structure. A real change of electronic state at a given structure shows against its single point, and is then listed as a doubt."}, "known_errors": ["This sort of step hasn't been checked against measurements. Where 17 of our saddles' energies from the gas were set against experiments, mostly for small molecules on silicon and metals, r²SCAN+rVV10 was off by 0.38 eV on average (70% of their mean size), and too low in 16. On the same structures the error was 0.30 eV (55%) in rev-vdW-DF2, 0.28 eV (51%) in RPBE.", "In 97 random steps of this kind, searched with one potential, a second search with twice the tries found a path more than 0.1 eV lower, or one with no barrier, in 16, where barriers averaged 0.9 eV. Three slower ones hadn't ended, and neither search can find a mechanism that wasn't among its routes.", "On our structures, mostly of non-metals, VASP's single points repeated 133 of r²SCAN+rVV10's barriers to 0.008 eV on average (1% of their mean size), and 159 reaction energies to 0.012 eV (1%). A finer k-mesh moved such values by under 0.01 eV on average (under 1%), and by 0.17 eV at most.", "Energies are electronic ones, extrapolated to no smearing, with no zero-point, thermal or entropy terms and no spin–orbit coupling. They hold for this slab and coverage, and the slab's size wasn't varied for this case."], "doubts": ["Some of these results are doubtful; see the notes after them."], "reacting_bonds": {"site_and_mechanism": "in place of an OH bonded to two Al, with the molecule's hydrogen going straight to the OH", "bonds_to_form": ["H163–O114", "Al110–S157"], "bonds_to_break": ["S157–H163"], "bonds_free_to_break_or_stay": ["Al100–O114", "Al110–O114"]}, "outcome": "One saddle was found on the path. The path's largest rise is from the path's start to the products apart.", "values": [{"quantity": "barrier", "definition": "The energy of the saddle less that of the path's start.", "eV": null}, {"quantity": "saddle's energy from the gas", "definition": "The energy of the saddle less that of the reactants apart. It's negative where the saddle lies below the gas's level.", "eV": null}, {"quantity": "reverse barrier", "definition": "The energy of the saddle less that of the path's end.", "eV": null}, {"quantity": "largest rise", "definition": "Each method's own largest rise from one state to a later one, between the reactants and the products, among the states that it calculated. In r²SCAN+rVV10 it's from the path's start to the products apart.", "eV": null}, {"quantity": "adsorption energy", "definition": "The energy of the path's start less that of the reactants apart. It's negative where the gas binds, before it reacts. Only places near the reacting sites were searched.", "eV": {"r²SCAN+rVV10": -0.53, "HSE06-D3(BJ)": -0.6, "rev-vdW-DF2": -0.48, "RPBE": 0.16, "ωB97M-V": -0.49}, "agreement": "The slab's 4 methods with dispersion agree on the sign, and span 0.12 eV, or 23% of r²SCAN+rVV10's value. RPBE, without dispersion, has the opposite sign to r²SCAN+rVV10."}, {"quantity": "reaction energy"}, {"quantity": "reaction energy to the lowest product found"}, {"quantity": "reaction energy before anything leaves"}, {"quantity": "desorption energy of what leaves"}], "notes": ["No rate is given, since the barrier or the vibrations that were calculated don't support one."], "states": {"about": "All of these are r²SCAN+rVV10's, unless a key names another method. An atom's number is its place in the cell, and a bonded neighbour is any atom within about 1.3 times the sum of the covalent radii, which at a saddle can be a mere contact. Energies count from the surface before the step, with any arriving gas far away. An imaginary wavenumber is from DFT's curvature along a direction that the optimiser's model gave, so its size is a lower limit. Stiff vibrations are the harmonic ones above 1300 cm⁻¹, of the atoms around the reacting bonds alone. A slab's gap and edges are those of the whole thin slab at its k-points, surface states and underside included, so they aren't the material's own. Where a molecule has no bound empty level, its LUMO is a state of its box. The dipole is the whole cell's, and is positive where its positive end is on top.", "in_order": [{"state": "the surface before the step", "is": "a minimum", "lengths_Å": {"Al100–O114": 1.94, "Al110–O114": 1.83}, "stiff_vibrations_per_cm": [3837], "bonded_neighbours_Å": {"Al100": "O92 1.88, O86 1.89, O81 1.89, O128 1.93, O121 1.93, O114 1.94", "Al110": "O129 1.82, O124 1.82, O114 1.83, O93 1.91, O89 1.94, O81 1.95", "O114": "H135 0.96, Al110 1.83, Al100 1.94"}, "bader_charges_e": {"Al100": 2.6, "Al110": 2.6, "O114": -1.43}, "gap_eV": {"r²SCAN+rVV10": 5.0, "HSE06-D3(BJ)": 5.69}, "band_edges_from_the_vacuum_eV": {"r²SCAN+rVV10": {"highest_filled": -5.57, "lowest_empty": -0.57}, "HSE06-D3(BJ)": {"highest_filled": -6.32, "lowest_empty": -0.63}}, "dipole_e_Å": 0.84}, {"state": "the arriving gas", "is": "a molecule of C₂H₆S", "lengths_Å": {"S157–H163": 1.34}, "stiff_vibrations_per_cm": [2680], "bonded_neighbours_Å": {"S157": "H163 1.34, C156 1.82", "H163": "S157 1.34"}, "bader_charges_e": {"S157": 0.0, "H163": -0.06}, "homo_lumo_gap_eV": {"r²SCAN+rVV10": 5.41, "HSE06-D3(BJ)": 5.79}}, {"state": "the path's start", "is": "a minimum", "energy_eV": -0.53, "lengths_Å": {"H163–O114": 3.19, "Al110–S157": 4.54, "S157–H163": 1.37, "Al100–O114": 1.92, "Al110–O114": 1.8}, "stiff_vibrations_per_cm": [2374, 3854], "bonded_neighbours_Å": {"Al100": "O86 1.89, O81 1.89, O121 1.90, O92 1.91, O128 1.92, O114 1.92", "Al110": "O114 1.80, O129 1.82, O124 1.82, O93 1.92, O89 1.93, O81 1.95", "O114": "H135 0.96, Al110 1.80, Al100 1.92", "S157": "H163 1.37, C156 1.83", "H163": "S157 1.37"}, "bader_charges_e": {"Al100": 2.6, "Al110": 2.6, "O114": -1.45, "S157": -0.17, "H163": 0.11, "sum over the atoms from the gas": -0.01}, "gap_eV": {"r²SCAN+rVV10": 5.11, "HSE06-D3(BJ)": 5.61}, "dipole_e_Å": 0.58}, {"state": "the saddle", "is": "a saddle", "energy_eV": 2.19, "lengths_Å": {"H163–O114": 1.02, "Al110–S157": 2.7, "S157–H163": 2.06, "Al100–O114": 2.93, "Al110–O114": 1.97}, "angles_deg": {"S157–H163–O114": 141, "Al100–O114–H163": 156, "Al110–O114–H163": 88, "H163–S157–Al110": 53, "O114–Al110–S157": 76}, "imaginary_wavenumber_per_cm": 134, "stiff_vibrations_per_cm": [1665, 2782, 3449], "bonded_neighbours_Å": {"Al100": "O81 1.76, O92 1.81, O86 1.84, O121 1.90, O128 1.95", "Al110": "O129 1.71, O124 1.75, O114 1.97, O89 2.00, O117 2.23, S157 2.70", "O114": "H135 0.98, H163 1.02, Al110 1.97", "S157": "C156 1.83, Al110 2.70", "H163": "O114 1.02"}, "bader_charges_e": {"Al100": 2.59, "Al110": 2.58, "O114": -1.33, "S157": -0.7, "H163": 0.58}, "gap_eV": {"r²SCAN+rVV10": 3.92, "HSE06-D3(BJ)": 4.41}, "dipole_e_Å": 0.24, "other_bonds_since_the_reactants": "Al110–O117 formed, and O81–Al110 and O93–Al110 parted"}, {"state": "the path's end", "is": "a minimum", "energy_eV": 1.53, "lengths_Å": {"H163–O114": 0.96, "Al110–S157": 2.22, "S157–H163": 3.89, "Al100–O114": 3.08, "Al110–O114": 1.84}, "stiff_vibrations_per_cm": [1663, 2410, 3781], "bonded_neighbours_Å": {"Al100": "O81 1.74, O92 1.80, O86 1.82, O121 1.93, O128 2.02", "Al110": "O129 1.73, O124 1.75, O114 1.84, S157 2.22", "O114": "H163 0.96, H135 1.04, Al110 1.84", "S157": "C156 1.84, Al110 2.22", "H163": "O114 0.96"}, "bader_charges_e": {"Al100": 2.59, "Al110": 2.54, "O114": -1.38, "S157": -0.83, "H163": 0.64}, "gap_eV": {"r²SCAN+rVV10": 4.43, "HSE06-D3(BJ)": 5.01}, "dipole_e_Å": 0.62, "other_bonds_since_the_reactants": "O81–Al110, O89–Al110 and O93–Al110 parted"}, {"state": "the surface after the step", "is": "a minimum", "lengths_Å": {"Al110–S157": 2.2}, "bonded_neighbours_Å": {"Al100": "O81 1.75, O92 1.84, O86 1.86, O121 1.87, O128 1.92", "Al110": "O129 1.73, O124 1.74, O117 1.85, S157 2.20", "S157": "C156 1.84, Al110 2.20"}, "bader_charges_e": {"Al100": 2.59, "Al110": 2.53, "S157": -0.82}, "gap_eV": {"r²SCAN+rVV10": 4.56, "HSE06-D3(BJ)": 5.08}, "band_edges_from_the_vacuum_eV": {"r²SCAN+rVV10": {"highest_filled": -5.51, "lowest_empty": -0.95}, "HSE06-D3(BJ)": {"highest_filled": -6.06, "lowest_empty": -0.97}}, "dipole_e_Å": 0.59, "other_bonds_since_the_reactants": "Al110–O117 formed, and O81–Al110, O89–Al110 and O93–Al110 parted"}, {"state": "the leaving gas", "is": "a molecule of H₂O", "lengths_Å": {"H163–O114": 0.96}, "stiff_vibrations_per_cm": [1642, 3811, 3914], "bonded_neighbours_Å": {"O114": "H163 0.96, H135 0.96", "H163": "O114 0.96"}, "bader_charges_e": {"O114": -1.14, "H163": 0.57}, "homo_lumo_gap_eV": {"r²SCAN+rVV10": 7.22, "HSE06-D3(BJ)": 7.97}}]}, "structures": {"about": "Positions in Å of the reacting groups and the atoms that hold them, with the vacuum along +z. The slab is periodic in its plane, so two bonded atoms may be printed a cell apart. The minima and saddles are r²SCAN+rVV10's.", "the path's start": "O81 2.97 6.35 10.46; O86 0.21 5.63 10.46; O89 3.81 8.74 10.46; O92 2.20 3.60 10.47; O93 1.30 8.27 10.47; Al100 1.80 5.22 11.40; Al110 2.69 7.80 11.72; O114 1.54 6.71 12.58; O117 5.14 9.75 12.62; O121 0.65 4.34 12.63; O124 4.22 7.31 12.56; O128 3.19 4.67 12.60; O129 2.30 9.34 12.61; H135 1.76 6.34 13.44; C155 3.67 10.99 15.83; C156 2.16 11.18 15.87; S157 1.24 9.61 15.62; H158 4.18 11.94 16.01; H159 4.00 10.28 16.59; H160 3.99 10.62 14.85; H161 1.84 11.54 16.85; H162 1.84 11.92 15.14; H163 1.82 9.30 14.42", "the saddle": "O81 2.98 6.28 10.40; O86 0.22 5.67 10.44; O89 3.81 8.75 10.63; O92 2.20 3.56 10.43; O93 1.24 8.29 10.46; Al100 1.84 5.17 11.15; Al110 3.24 8.36 12.51; O114 1.93 7.14 13.32; O117 5.06 9.65 12.59; O121 0.72 4.58 12.57; O124 4.48 7.13 12.52; O128 3.15 4.77 12.53; O129 2.17 9.69 12.71; H135 2.23 6.21 13.35; C155 4.24 11.15 15.84; C156 3.14 10.10 15.75; S157 3.76 8.49 15.15; H158 3.84 12.11 16.20; H159 5.02 10.83 16.54; H160 4.72 11.32 14.87; H161 2.69 9.95 16.73; H162 2.35 10.44 15.07; H163 2.20 7.51 14.23", "the path's end": "O81 2.99 6.27 10.40; O86 0.21 5.67 10.44; O89 3.86 8.80 10.42; O92 2.21 3.55 10.45; O93 1.23 8.26 10.45; Al100 1.83 5.18 11.10; Al110 3.06 8.13 13.64; O114 2.00 6.63 13.81; O117 5.13 9.75 12.63; O121 0.74 4.59 12.57; O124 4.32 7.28 12.76; O128 3.17 4.79 12.56; O129 2.32 9.41 12.75; H135 2.42 5.78 13.41; C155 4.44 11.40 15.76; C156 3.21 10.50 15.80; S157 3.63 8.71 15.71; H158 4.14 12.44 15.90; H159 5.13 11.14 16.56; H160 4.97 11.32 14.81; H161 2.67 10.63 16.73; H162 2.53 10.74 14.98; H163 1.04 6.51 13.82"}, "notes_on_the_results": {"doubts": ["The old group bridged, but at the path's end S157 has no bond to Al100. ", "Another proposed path, which might be lower, came to nothing in DFT. The path has a hump, at which no saddle was found.", "This path's product lies 1.3 eV above the lowest that was found in r²SCAN+rVV10, so the rise to it is this path's alone, and the step's may be far lower."]}, "run_times": ["search for the step's paths with the learned potential PET-MAD and D3(BJ), 2 runs (163 atoms): 4,325 to 12,272 s each on 16 vCPUs (AMD EPYC, Intel Xeon).", "first guesses at the step's saddles with the learned potential PET-MAD and D3(BJ), 2 runs (163 atoms): 459 to 570 s each on 16 vCPUs (AMD EPYC, Intel Xeon).", "searches for saddles and their ends with a learned potential, and not DFT, 6 runs (163 atoms): 36 to 353 s each on one shared H100.", "turning groups about their bonds, with no energies, 2 runs: 3 to 7 s each on 4 vCPUs (AMD EPYC).", "relaxations with a learned potential, and not DFT, 3 runs (160 to 163 atoms): 24 to 39 s each on one shared H100.", "checks of the proposed structures with the learned potential PET-MAD and D3(BJ), 3 runs (163 atoms): 39 to 327 s each on 8 vCPUs (AMD EPYC, Intel Xeon).", "r²SCAN+rVV10 relaxation in our DFT code, with the learned potential PET-MAD choosing the steps, 17 runs (154 to 163 atoms): 34 to 174 s each on 16 vCPUs (AMD EPYC).", "r²SCAN+rVV10 single point in our DFT code, with a search for lower electronic states, 20 runs (154 to 163 atoms): 48 to 173 s each on 16 vCPUs (AMD EPYC, Intel Xeon).", "r²SCAN+rVV10 relaxation of a molecule in our DFT code, with the learned potential PET-MAD choosing the steps, 3 runs (3 to 9 atoms): 17 to 33 s each on 8 vCPUs (AMD EPYC, Intel Xeon).", "r²SCAN+rVV10 single point of a molecule in our DFT code, with a search for lower electronic states, 3 runs (3 to 9 atoms): 17 to 29 s each on 8 vCPUs (AMD EPYC).", "r²SCAN+rVV10 search for saddles and their ends in our DFT code, with the learned potential PET-MAD choosing the steps, 2 runs (163 atoms): 3,311 to 9,182 s each on 16 vCPUs (AMD EPYC).", "search for the lowest product with the learned potential PET-MAD and D3(BJ) (163 atoms): 811 s on 16 vCPUs (AMD EPYC).", "rev-vdW-DF2 single point of a molecule in our DFT code, with a search for lower electronic states, 3 runs (3 to 9 atoms): 19 to 20 s each on 8 vCPUs (AMD EPYC, Intel Xeon).", "RPBE single point of a molecule in our DFT code, with a search for lower electronic states, 3 runs (3 to 9 atoms): 11 to 24 s each on 8 vCPUs (AMD EPYC, Intel Xeon).", "HSE06-D3(BJ) single point of a molecule in our DFT code, with a search for lower electronic states, 3 runs (3 to 9 atoms): 20 to 27 s each on 8 vCPUs (AMD EPYC, Intel Xeon).", "ωB97M-V single point of a molecule in our DFT code, with a search for lower electronic states, 3 runs (3 to 9 atoms): 54 to 75 s each on 8 vCPUs (AMD EPYC, Intel Xeon).", "rev-vdW-DF2 single point in our DFT code, with a search for lower electronic states, 3 runs (154 to 163 atoms): 30 to 61 s each on 16 vCPUs (AMD EPYC, Intel Xeon).", "RPBE single point in our DFT code, with a search for lower electronic states, 3 runs (154 to 163 atoms): 27 to 43 s each on 16 vCPUs (AMD EPYC).", "HSE06-D3(BJ) single point in our DFT code, with a search for lower electronic states (154 atoms): 18 s on one H100.", "ωB97M-V single point in our DFT code, with a search for lower electronic states, 3 runs (154 to 163 atoms): 21 to 26 s each on one H200.", "HSE06-D3(BJ) single point in our DFT code, with a search for lower electronic states, 2 runs (160 to 163 atoms): 18 to 19 s each on one H200.", "r²SCAN+rVV10 force constants by finite differences in our DFT code, 8 runs (154 to 163 atoms): 797 to 1,143 s each on 16 vCPUs (AMD EPYC).", "r²SCAN+rVV10 force constants by finite differences in our DFT code, 3 runs (3 to 9 atoms): 61 to 83 s each on 8 vCPUs (AMD EPYC, Intel Xeon).", "rev-vdW-DF2 single points on 4 structures in our DFT code, with a search for lower electronic states (163 atoms): 235 s on 16 vCPUs (AMD EPYC).", "RPBE single points on 4 structures in our DFT code, with a search for lower electronic states (163 atoms): 183 s on 16 vCPUs (AMD EPYC).", "HSE06-D3(BJ) single points on 4 structures in our DFT code, with a search for lower electronic states (163 atoms): 70 s on one H200.", "ωB97M-V single points on 4 structures in our DFT code, with a search for lower electronic states (163 atoms): 100 s on one H200."]}